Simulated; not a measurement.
{"formula": "CaGaSbO5", "space_group": "C2/c", "property": "large polarons", "method": {"name": "r²SCAN, by Fröhlich's model and Feynman's solution of it, from the band masses, the Born charges and the vibrations at Γ", "program": "dft", "known_error": "In our tests on six simple semiconductors and halides, the electrons' coupling lay within 20% of the value that follows from measurements in five (listed by Devreese, arXiv:cond-mat/0004497) and was half of it in CuCl (whose measured phonon we took from memory), and holes, edges of d or f bands and compounds of Pb, Bi or Po weren't tested."}, "notes": ["Spin–orbit coupling is left out. Where an edge is made of the levels of Sb, other than s levels, it can change that carrier's mass severalfold, and the other values change with the mass.", "Masses are in electron masses, at the polar phonons' energy from each band edge, and α is the Fröhlich coupling. The model leaves out short-range forces, which can trap a carrier whatever its α.", "The remaining notes are on the crystal's structure and ground state.", "The gap in r²SCAN is typically 20 to 30% too narrow, by our tests."], "values": {"electron_frohlich_coupling": 1.92, "electron_polaron_binding_meV": 115, "electron_polaron_mass_m_e": 0.53, "hole_frohlich_coupling": 5.68, "hole_polaron_binding_meV": null, "hole_polaron_mass_m_e": null, "mean_longitudinal_polar_phonon_meV": 59}, "structure": {"cell": {"a": 6.73, "b": 9.093, "c": 7.323, "beta": 114.33}, "sites": [["Ca", "4e", 0, 0.333, 0.25], ["Ga", "4e", 0, 0.6858, 0.25], ["Sb", "4a", 0, 0, 0], ["O", "4e", 0, 0.0781, 0.25], ["O", "8f", 0.1069, 0.2011, 0.6037], ["O", "8f", 0.1917, 0.4472, 0.9219]], "relaxed_in": "r²SCAN", "starting_structure": "a calculated one from the Alexandria database"}, "ground_state": {"method": "r²SCAN", "program": "dft", "energy_above_hull_meV_per_atom": 0, "magnetic_order": "none"}, "notes_on_the_results": {"notes": ["ε∞ is 3.49 and ε₀ is 11.9, and 1/ε∞ − 1/ε₀, as a mean over directions, is 0.200. The longitudinal polar modes that screen most lie between 24 and 101 meV. One mean stands for them only roughly.", "Electrons, at Γ: the conductivity mass is 0.37, and α uses ⟨√m⟩² = 0.36. Summed over the polar modes, α is 1.92, and with a mean phonon of 59 meV the length √(ħ/2mω) is 13.4 Å. The polaron is bound by 115 meV, and its mass is 0.53.", "Holes, at Γ: the conductivity mass is 2.9, and α uses ⟨√m⟩² = 3.1. Summed over the polar modes, α is 5.68, and with a mean phonon of 58 meV the length √(ħ/2mω) is 4.6 Å. The polaron is bound by 364 meV, and its mass is 25. With the band's anisotropy, the coupling adds to the polaron's mass, to first order, as α = 7.30 would in a round band. By direction and band, the masses run from about 1.2 to 10 or more, so one mass stands for them only roughly. The polaron's binding and mass count as no value, since so strongly coupled a carrier may well trap itself and hop, which a large polaron's model doesn't describe.", "Each band within 0.12 eV of an edge is calculated out to 0.4 Å⁻¹ from it, and interpolated smoothly between the calculated directions. The conductivity mass is from the carriers' mean squared speed in those bands, by Boltzmann's weights. Their kT is set to two fifths of the phonons' energy, so that a parabolic band's current would be carried at that energy.", "For the coupling and the range of masses, a band is taken as a parabola in each direction, which understates α and the polaron's mass where it flattens further out. Where it doesn't reach the phonons' energy, the parabola is fitted where it comes nearest to that, and is rough. In the coupling, a split-off band counts by its Boltzmann factor at 300 K, or is left out if it's over 0.04 eV away and flat in some direction. A polaron's mass is the conductivity mass times the factor that Feynman's whole solution gives for the ellipsoid that best fits its band."]}, "run_times": {"this_property": ["r²SCAN DFPT Γ-point phonons, permittivity and Born charges with their ground state (16 atoms, 48 k-points, further k-points of its own for the field's response): 31 s on 16 vCPUs (AMD EPYC).", "r²SCAN single point with band energies (16 atoms, 48 k-points, bands at 105 k-points): 11 s on 16 vCPUs (AMD EPYC).", "Together these used 11 vCPU-minutes."]}}